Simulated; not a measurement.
{"formula": "K2LiAlH6", "space_group": "R-3m", "property": "point defect", "of": {"defect": "H vacancy", "site": ["H", "18h", 0.1445, 0.8555, 0.4608]}, "method": {"name": "DD-RSH-CAM supercell at one k-point, with the atoms held where r²SCAN left them after a search in PBEsol, and corrected for its size", "program": "VASP 6.6.1, with our DFT code for the band gap and the permittivities, and pydefect 0.10.1 for the correction", "known_error": "Seven anion vacancies' levels were 0.2 eV from measured ones on average."}, "notes": ["The remaining notes are on the crystal's structure and ground state.", "The gap in r²SCAN is typically 20 to 30% too narrow, by our tests."], "structure": {"cell": {"a": 5.564, "c": 27.142}, "sites": [["K", "6c", 0, 0, 0.127], ["K", "6c", 0, 0, 0.2863], ["Li", "6c", 0, 0, 0.4075], ["Al", "3a", 0, 0, 0], ["Al", "3b", 0, 0, 0.5], ["H", "18h", 0.1445, 0.8555, 0.4608], ["H", "18h", 0.1512, 0.8488, 0.0372]], "relaxed_in": "r²SCAN", "starting_structure": "a calculated one from the Materials Project"}, "values": {"host_band_gap_eV": 5.16, "stable_charges": [1, 0, -1], "transition_levels": [{"charges": "+1/0", "above_valence_band_eV": 3.44, "below_conduction_band_eV": 1.72}, {"charges": "0/-1", "above_valence_band_eV": 4.52, "below_conduction_band_eV": 0.64}]}, "ground_state": {"method": "r²SCAN", "program": "our DFT code", "energy_above_hull_meV_per_atom": 0, "magnetic_order": "none"}, "notes_on_the_results": {"notes": ["Charges from +1 to −1 were calculated, in a supercell of 60 atoms whose images lie 9.6 Å apart. There, at one mean-value k-point, away from Γ, VASP relaxed seven defect structures with PBEsol, and then, with r²SCAN, the best at each charge that the defect held. A relaxation stops, often at its first step in the second functional, once it is predicted to gain under 4 meV more in the first or 8 meV in the second, and that gain is counted. One that runs out of steps may have up to 50 meV left. The size correction (after Kumagai and Oba) uses a static permittivity of 7.5 to 8.3 by axis. Of two sites it is on the one that is lowest at a charge of +1, by 0.07 eV in PBEsol. Its other charges were started only there, and on another site its levels may differ.", "VASP then ran DD-RSH-CAM on three of the defect's structures and on the perfect cell, with the atoms held. Those are the states that were stable in r²SCAN or might become so, and the hybrid hasn't tested any other charge. The valence-band top is the perfect cell's highest level, moved by r²SCAN's step from its k-point to the true top, and the gap of 5.2 eV is DD-RSH-CAM's by our DFT code. DD-RSH-CAM's share of exact exchange falls from 100% at short range to 32% at long range, which is the inverse of the crystal's electronic permittivity, and is half way between at 0.4 Å.", "As the Fermi level rises through the gap, the defect's charge goes from +1 to 0, then −1. (+1/0) lies 3.44 eV above the valence-band top and 1.72 eV below the conduction-band bottom. (0/−1) lies 4.52 eV above the valence-band top and 0.64 eV below the conduction-band bottom.", "Counting from the valence-band top, the study from r²SCAN's energies, in HSE06's gap of 3.7 eV, has (+1/0) at 2.48 eV. That puts (+1/0) 1.21 eV below HSE06's conduction-band bottom.", "At a charge of +1, its nearest Al (at first 1.75 Å away) moves about 0.15 Å outwards, and its nearest Li (at first 2.01 Å away) moves about 0.2 Å outwards. At a charge of 0, with one unpaired electron, its nearest Al (at first 1.75 Å away) moves by under 0.05 Å on average, and its nearest Li (at first 2.01 Å away) moves about 0.05 Å outwards. At a charge of −1, its nearest Al (at first 1.75 Å away) moves about 0.2 Å inwards, and its nearest Li (at first 2.01 Å away) moves about 0.05 Å outwards."]}, "run_times": {"this_property": ["Our DFT code, r²SCAN DFPT permittivity and Born charges with their ground state (20 atoms, 32 k-points, further k-points of its own for the field's response): 10 s on 16 vCPUs (AMD EPYC).", "Our DFT code, RPA@r²SCAN dielectric matrix at one q-point with its ground state (20 atoms, 4 k-points, 1,012 empty bands, 150 eV screening cutoff): 21 s on 16 vCPUs (Intel Xeon).", "Our DFT code, DD-RSH-CAM single point (20 atoms, 25 k-points): 23 s on 16 vCPUs (AMD EPYC).", "Our DFT code, DD-RSH-CAM's screened stand-in single point with band energies (20 atoms, 25 k-points, bands at 1 k-point): 17 s on 16 vCPUs (AMD EPYC).", "Our DFT code, r²SCAN single point (20 atoms, 32 k-points): 5 s on 4 vCPUs (AMD EPYC).", "Our DFT code, HSE06 single point with band energies (20 atoms, 25 k-points, bands at 1 k-point): 47 s on 16 vCPUs (AMD EPYC).", "Our DFT code, r²SCAN single point with band energies (20 atoms, 108 k-points, bands at 4 k-points): 7 s on 4 vCPUs (AMD EPYC).", "Our DFT code, r²SCAN DFPT Γ-point phonons, permittivity and Born charges with their ground state (20 atoms, 32 k-points, further k-points of its own for the field's response): 18 s on 16 vCPUs (AMD EPYC).", "pydefect, finite-size charge corrections, 8 runs: 2 to 3 s each on 4 vCPUs (AMD EPYC), summing to 17 s.", "Its runs, timed or not, include those on the perfect crystal, and the semilocal search for the defect's structures."]}}